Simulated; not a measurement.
{"formula": "Sr2PdRhO6", "space_group": "C2/m", "property": "Bader charges", "method": {"name": "r²SCAN, with Bader's analysis of the density", "program": "our DFT code", "known_error": "In our tests on over 100 crystals, our DFT code's and VASP's mean charges of an element differed by 0.01 e in the median, and by about 0.3 e at most, in perchlorates, where our DFT code's match a calculation with all the electrons."}, "notes": ["A Bader charge is not an oxidation state: in a salt it's usually smaller, and in an alloy it also counts how the atoms share the space.", "Our own script averages the atoms' charges, and gives any maximum of the density on a bond between two like atoms of a non-metal or metalloid to those atoms.", "The remaining notes are on the crystal's structure and ground state.", "r²SCAN can choose the wrong magnetic order, or give one to a crystal that really has none."], "caution": "The crystal's structure or ground state is in some doubt; see the notes after the results.", "values": {"mean_charges_e": {"Sr": 1.63, "Pd": 1.41, "Rh": 1.66, "O": -1.06}, "mean_basin_volumes_Å3": {"Sr": 15.3, "Pd": 11.2, "Rh": 10.6, "O": 11.8}}, "structure": {"cell": {"a": 9.678, "b": 5.467, "c": 5.669, "beta": 124.97}, "sites": [["Sr", "4i", 0.2497, 0, 0.7454], ["Pd", "2a", 0, 0, 0], ["Rh", "2d", 0, 0.5, 0.5], ["O", "4i", 0.2509, 0, 0.1692], ["O", "8j", 0.0485, 0.2502, 0.306]], "relaxed_in": "r²SCAN", "starting_structure": "a calculated one from the Alexandria database"}, "ground_state": {"method": "r²SCAN", "program": "our DFT code", "energy_above_hull_meV_per_atom": 39, "magnetic_order": "antiferromagnetic"}, "notes_on_the_results": {"notes": ["The remaining notes are on the crystal's structure and ground state.", "Without a U, the gap in r²SCAN of a compound with moments on an open d shell can be several times too narrow.", "The ground state leaves out spin–orbit coupling, which is strong on Rh, and can change or remove the moments, and with them the order and any gap."]}, "run_times": {"this_property": ["Our DFT code, r²SCAN single point with Bader charges (20 atoms, 400 k-points, spin-polarised): 2.9 min on 16 vCPUs (Intel Xeon)."]}}